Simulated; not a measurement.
{"formula": "Li2Np2VS6", "space_group": "C2/m", "property": "effective masses", "method": {"name": "r²SCAN without spin–orbit coupling or phonons, as the bare bands' conductivity masses, averaged over each edge's carriers at 300 K", "program": "The DFT code and BoltzTraP2 26.3.1"}, "notes": ["A carrier's mass is the harmonic mean over directions.", "The distance to the next band is the least at one k-point, among the states within 0.1 eV of the edge.", "A density-of-states mass is that of one band with both spins which would hold as many carriers.", "The moments are held in their order, which a real crystal may have lost at 300 K. Another order, even of nearly the same energy, can halve or double a heavy mass.", "Values are capped at 50 mₑ. A heavier mass is only rough, and the interpolation's noise can make it far too light.", "In reality an actinide's 5f bands are much changed by spin–orbit coupling and by correlation, which are left out, so the figures for any edge that is made of them are only a rough guide.", "Coordinates of k are in the reciprocal axes of the conventional cell.", "The remaining notes are on the crystal's structure and ground state.", "A partly filled 5f shell has several states in r²SCAN, and a calculation can end in one that is up to 0.1 eV per atom above the lowest, with another gap and another ranking of the magnetic orders.", "The ground state's moments on neptunium are the spins alone, without the orbital moments that spin–orbit coupling brings. The real moments on neptunium, and their order, may be quite different, or they may vanish.", "r²SCAN puts the filled 5f levels of neptunium too high and the empty ones too low, so the real gap may be much wider than r²SCAN's.", "r²SCAN can choose the wrong magnetic order, or give one to a crystal that really has none."], "caution": "Some of these results are doubtful; see the notes after them.", "values": {"electron_mass_mₑ": 10, "electron_masses_by_direction_mₑ": {"along b": 6.6, "at 2° from a": 7.6, "at 2° from the normal to the ab plane": "over 50"}, "electron_density_of_states_mass_mₑ": 9.7, "effective_density_of_conduction_states_at_300_K_per_cm3": 7.5e+20, "conduction_bottom_at": "Γ", "distance_to_the_next_conduction_band_of_its_spin_eV": 0.0, "distance_to_the_conduction_bottom_of_the_other_spin_eV": 0.89, "hole_mass_mₑ": 5.4, "hole_masses_by_direction_mₑ": {"along b": 4.0, "at 14° from [10−1]": 4.4, "at 16° from [101]": 12}, "hole_density_of_states_mass_mₑ": 3.2, "effective_density_of_valence_states_at_300_K_per_cm3": 1.4e+20, "valence_top_at": "zone-boundary point k = (0, 0, 0.5)", "distance_to_the_next_valence_band_of_its_spin_eV": 0.09, "distance_to_the_valence_top_of_the_other_spin_eV": 1.59}, "structure": {"cell": {"a": 6.647, "b": 11.442, "c": 6.488, "beta": 108.26}, "sites": [["Li", "4g", 0, 0.1558, 0], ["Np", "4h", 0, 0.3354, 0.5], ["V", "2c", 0, 0, 0.5], ["S", "4i", 0.2322, 0, 0.2609], ["S", "8j", 0.2295, 0.1613, 0.738]], "relaxed_in": "r²SCAN", "starting_structure": "a calculated one from the Alexandria database"}, "ground_state": {"method": "r²SCAN", "program": "dft", "energy_above_hull_meV_per_atom": 55, "magnetic_order": "ferromagnetic", "kind_of_order_is_decided_in_this_method": false}, "notes_on_the_results": {"notes": ["Electrons, whose edge lies at Γ: 6.59 mₑ along b, 7.56 at 2° from a and 71 at 2° from the normal to the ab plane, with a harmonic mean of 10.1. Their density-of-states mass, that of one band with both spins which would hold as many carriers as all their valleys do, is 9.66 mₑ. At the edge's own wavevector, the next band of its spin lies 0.02 eV higher. Among the states within 0.1 eV of the edge, that vertical distance falls to zero. The other spin's edge lies about 0.89 eV higher.", "The gap of these bands, 0.36 eV, is well under HSE06's, 1.36, so their edges may be other states than the real ones, or have other shapes.", "The real crystal may be a metal, without these band edges.", "The remaining notes are on the crystal's structure and ground state.", "The magnetic order is undecided, since the lowest states are too close to rank with confidence."], "on_the_method": {"known_error": "We have no test on magnets or on bands as narrow as its electrons' and holes', whose masses depend strongly on the functional, and whose real carriers often hop as small polarons."}}, "run_times": {"this_property": ["r²SCAN single point with band energies, 5 runs (11 atoms, 192 k-points, spin-polarised): from 36 s (bands at 22 k-points) to 1.9 min (bands at 291 k-points) on 16 vCPUs, summing to 7.2 min.", "BoltzTraP2, band interpolation and Boltzmann transport (11 atoms, 7 bands, 356 irreducible k-points): 7 s on 4 vCPUs (AMD EPYC).", "Together these used 1.9 vCPU-hours."]}}